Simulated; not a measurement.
{"formula": "Sr2Mg2Ag15", "space_group": "R-3m", "property": "orbital make-up of the electronic states", "method": {"name": "r²SCAN, with Löwdin's projections of the states", "program": "our DFT code", "known_error": "In our tests on 61 crystals, our DFT code and VASP agreed within 0.05 eV on a centre and 1 point on a share nine times in ten, but another choice of orbitals often changes a share by 10 to 60% of itself, and typically moves a centre by 0.1 eV, or by 0.3 for an early metal's d and 0.7 for a metal's p."}, "notes": ["Our DFT code projects the states on free atoms' orbitals, made orthogonal by Löwdin's method, and our own script averages over energy, so counts and shares are approximate.", "A shell's centre is the mean energy of the middle 80% of its filled states, over all its element's atoms, and its marks are the means around their 10% and 90% points. Its count includes its share of the bonds, so a formally empty shell has one too.", "Energies are from the Fermi level, and states are counted down to −12 eV. A shell may have gaps between its marks, so its centre is a mean and needn't be a level. Weight in a distant band can pull a mark far out, and the centre too.", "Densities of states are of both spins, and are converged to about 5%, except beside narrow peaks and in dips. Those at the Fermi level are averaged over about 0.1 eV, so beside a steep edge they take in its tail.", "The empty d shell of Sr is projected on for the shares, and not for the counts.", "The d shell of Sr is wide enough to take in part of the neighbours' states, so its weight at the Fermi level can be too high."], "caution": "Some of these results are doubtful; see the notes after them.", "values": {"filled_shells": {"Ag 4d": {"electrons_per_atom": 9.9, "centre_eV": -4.91, "lower_mark_eV": -6.1, "upper_mark_eV": -3.7}}, "states_at_the_fermi_level_per_eV_per_atom": 0.36, "mean_states_per_eV_per_atom_in_ranges_from_the_fermi_level": {"−1.5 to 0 eV": 0.28, "−0.3 to 0 eV": 0.33, "0 to 0.3 eV": 0.35, "0 to 1.5 eV": 0.39}, "shares_at_the_fermi_level_percent": {"Sr 4d": 17, "Ag 4d": 10, "the rest": 73}, "states_at_the_fermi_level_per_eV_per_atom_of_its_element": {"Sr 4d": 0.58, "Ag 4d": 0.043}}, "structure": {"cell": {"a": 9.651, "c": 14.337}, "sites": [["Sr", "6c", 0, 0, 0.3491], ["Mg", "6c", 0, 0, 0.1021], ["Ag", "9d", 0.5, 0, 0.5], ["Ag", "18f", 0.2966, 0, 0], ["Ag", "18h", 0.1663, 0.8337, 0.1808]], "relaxed_in": "r²SCAN", "starting_structure": "a calculated one from the Alexandria database"}, "ground_state": {"method": "r²SCAN", "program": "our DFT code", "energy_above_hull_meV_per_atom": 35, "magnetic_order": "none"}, "notes_on_the_results": {"notes": ["Within 1.5 eV of the Fermi level the density of states, per eV and atom and averaged over about 0.1 eV, is highest (0.47) at +0.65 eV. Within 1.5 eV of the Fermi level it is lowest (0.21) at the lower end of that range.", "The rest of the states lies in shells that aren't named, such as most elements' outer s, or in no orbital, as between the atoms. At the Fermi level it is so large that the named shells are a poor description. Most metals' empty p shells aren't projected on, so their neighbours' counts and shares take in part of that weight."]}, "run_times": {"this_property": ["Our DFT code, r²SCAN single point with density of states, 2 runs (19 atoms, 5×5×5 k-mesh, 9×9×9 k-mesh for the density of states): 72 to 82 s each on 16 vCPUs (Intel Xeon).", "Of these, the runs added for the analysis of the shells (methods run: r²SCAN) used 22 vCPU-minutes.", "Of these, the runs added for the analysis of the Fermi level (methods run: r²SCAN) used 19 vCPU-minutes.", "A calculation may also rest on runs that weren't added for it."]}}